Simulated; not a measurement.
{"formula": "ScFe3B2", "space_group": "P6/mmm", "property": "optical response and colour of a metal", "method": {"name": "r²SCAN", "program": "dft", "known_error": "In our tests on 21 metals, its reflectance near 633 nm missed the measured one by 4 percentage points in the median, but by 19 to 28 in copper, TiN and AuAl₂, and in an earlier test by 38 in VN."}, "notes": ["The spectrum is that of independent particles, without local fields or spin–orbit coupling. The free electrons' damping isn't calculated, but taken as 0.1 eV. The transitions between bands are smeared by 0.1 eV, and their lifetimes, which would smooth peaks and dips, are left out.", "A reflectance is a flat surface's at normal incidence, and the colour is that of its mirror reflection in daylight. They and ε are means over polarisations. The film is free-standing and has that mean ε, and the sunlight is AM1.5G. The sphere is far smaller than the wavelength, and a value for a range is a mean over photon energy.", "These are the figures of the magnetic order that is given, and can change much with that order. The plasma energy and colour can be far off if the moments are false.", "The lowest plasmon is taken as the first energy at which ε₁ rises through zero with an ε₂ under 2, or under 5 if that zero is sharp. The strongest peak of energy loss can lie far higher. Over 8 eV ε₁ often grazes zero, so the plasmon can be many eV wide, and another zero could have counted. Its energy hasn't been tested against measurement.", "The remaining notes are on the crystal's structure and ground state.", "r²SCAN puts the magnetic metals Cr, Fe and Co too low in energy beside many of their compounds, so one that has been made can seem unstable, most of all where that element is among its competing phases.", "r²SCAN can give a metal moments that are too large, or that the real one lacks, and can choose the wrong order."], "caution": "The crystal's structure or ground state is in some doubt; see the notes after the results.", "structure": {"cell": {"a": 4.84, "c": 3.163}, "sites": [["Sc", "1a", 0, 0, 0], ["Fe", "3g", 0.5, 0, 0.5], ["B", "2c", "1/3", "2/3", 0]], "relaxed_in": "r²SCAN", "starting_structure": "a calculated one, made by putting other elements into a structure from the Materials Project or the Crystallography Open Database and relaxing it with the learned potential PET-OMat"}, "values": {"unscreened_plasma_energy_of_free_electrons_eV": 4.28, "least_unscreened_plasma_energy_over_polarisations_eV": 2.73, "polarisation_of_plasmon_and_onset": "along c", "lowest_plasmon_eV": 8.28, "interband_onset_eV": null, "reflectance_percent": {"450 nm": 48, "550 nm": 57, "633 nm": 58, "650 nm": 59}, "permittivity_at_633_nm": {"ε1": -3.0, "ε2": 20}, "interband_ε2": {"0.5 eV": 62, "0.75 eV": 43, "1 eV": 35, "1.25 eV": 34, "1.5 eV": 29, "2 eV": 19, "3 eV": 12, "5 eV": 9.1}, "plasmonic_quality_−ε1/ε2_at_633_nm": 0.15, "colour_CIELAB": {"L*": 80, "a*": -1, "b*": 8, "C*": 8}, "sunlight_absorbed_by_an_opaque_piece_percent": 40, "daylight_through_a_10_nm_film_percent": 25, "width_of_hyperbolic_range_eV": 0.0, "absorption_of_a_small_sphere_in_water_um2_per_um3": {"400 to 700 nm": 17, "700 to 1350 nm": 4.3}, "mean_interband_ε2_from_800_to_2500_nm": 39}, "ground_state": {"method": "r²SCAN", "program": "dft", "energy_above_hull_meV_per_atom": 158, "magnetic_order": "ferromagnetic", "kind_of_order_is_decided_in_this_method": false}, "notes_on_the_results": {"notes": ["The free electrons' plasma energy is 4.28 eV (2.7 across c and 6.3 along c). The plasmon is given for light polarised along c, where the crystal conducts best. That polarisation's ε₁ first rises through zero at 2.79 eV, but with an ε₂ of 9.7 that is too damped to count as a plasmon. The lowest zero that is sharp, or has little loss, is the plasmon at 8.28 eV.", "Up to 8 eV, the mean ε₂ of the transitions between bands has a local peak of 11 at 4.6 eV. For light polarised along c, the ε₂ of the transitions between bands is already over 1 at 0.3 eV, the lowest energy that is looked at, so no onset is given. A clear window, in which it stays under 1 just above the plasmon, is looked for only where the plasmon lies under 5 eV.", "At 633 nm, by axis, ε is 0.17 + 22i across c and −9.2 + 15i along c. Depending on the polarisation, it reflects 55% across c and 64% along c, a contrast of 9 points.", "Between 0.5 and 5 eV, a small sphere of it in water absorbs with its most prominent peak at 4.16 eV, where its cross-section for each volume is 45 μm² per μm³ and ε is −0.37 + 8.2i for the polarisation that absorbs most. By 5 eV that cross-section has risen further, to 56. The sphere's plasmon needs ε₁ near −3.5 and a small ε₂.", "From 2.79 eV to 3.73 eV, ε₁ is negative for one polarisation and positive for another, and that is the widest of several such stretches. But to count as hyperbolic it has to be larger in size than ε₂ in both, and no such range is 0.05 eV wide. Within that stretch it comes nearest at 3.28 eV, where ε is −3.6 + 12i across c and 3.7 + 11i along c.", "The remaining notes are on the crystal's structure and ground state.", "The magnetic order is undecided, since the lowest states are too close to rank with confidence."]}, "run_times": {"this_property": ["r²SCAN single point with independent-particle optics (6 atoms, 1,600 k-points, 78 bands, k·p interpolation between the k-points, spin-polarised): 81 s on 4 vCPUs (AMD EPYC)."]}}